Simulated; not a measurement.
{"formula": "C4H2N5O6Rb", "space_group": "Pc", "property": "electric field gradients and quadrupole couplings", "method": {"name": "r²SCAN+rVV10", "program": "dft", "known_error": "In our tests on 74 crystals, 83 quadrupole couplings of various elements lay typically 10% from the measured ones, and within 25% four times in five, though small ones can be far off."}, "notes": ["The gradients are for atoms at rest. Vzz is the tensor's principal value of largest size. A coupling is the size of eQVzz/h, for the isotope's tabulated quadrupole moment Q (Stone, IAEA, INDC(NDS)-0833, 2021). A site's number counts its element's sites in the structure's order.", "Our tests had no ²H, and no ¹⁴N in a molecule. Where water or a CH₃, NH₃ or NH₄ group turns, a measured coupling is an average, and can be far smaller.", "The remaining notes are on the crystal's structure and ground state.", "The gap in r²SCAN+rVV10 is typically 20 to 30% too narrow, by our tests."], "caution": "Some of these results are doubtful; see the notes after them.", "values": {"sites": {"Rb": {"Vzz_1e21_V_per_m2": 2.39, "asymmetry": 0.43, "isotope": "87Rb", "quadrupole_coupling_size_MHz": 7.71, "highest_NQR_line_MHz": 3.97}, "C1": {"Vzz_1e21_V_per_m2": 3.43, "asymmetry": 0.76}, "C2": {"Vzz_1e21_V_per_m2": -1.2, "asymmetry": 0.67}, "C3": {"Vzz_1e21_V_per_m2": -2.98, "asymmetry": 0.29}, "C4": {"Vzz_1e21_V_per_m2": -5.52, "asymmetry": 0.04}, "O1": {"Vzz_1e21_V_per_m2": 12.6, "asymmetry": 0.16, "isotope": "17O", "quadrupole_coupling_size_MHz": 7.78, "highest_NQR_line_MHz": 2.32}, "O2": {"Vzz_1e21_V_per_m2": -21.0, "asymmetry": 0.91, "isotope": "17O", "quadrupole_coupling_size_MHz": 13.0, "highest_NQR_line_MHz": 3.49}, "O3": {"Vzz_1e21_V_per_m2": -21.2, "asymmetry": 0.93, "isotope": "17O", "quadrupole_coupling_size_MHz": 13.1, "highest_NQR_line_MHz": 3.51}, "O4": {"Vzz_1e21_V_per_m2": 22.0, "asymmetry": 0.58, "isotope": "17O", "quadrupole_coupling_size_MHz": 13.6, "highest_NQR_line_MHz": 3.87}, "O5": {"Vzz_1e21_V_per_m2": -21.0, "asymmetry": 1.0, "isotope": "17O", "quadrupole_coupling_size_MHz": 13.0, "highest_NQR_line_MHz": 3.45}, "O6": {"Vzz_1e21_V_per_m2": -14.6, "asymmetry": 0.12, "isotope": "17O", "quadrupole_coupling_size_MHz": 9.06, "highest_NQR_line_MHz": 2.71}, "N1": {"Vzz_1e21_V_per_m2": -9.38, "asymmetry": 0.59, "Vzz_axis": "at 33° to its shortest bond (to C)", "isotope": "14N", "quadrupole_coupling_size_MHz": 4.63, "highest_NQR_line_MHz": 4.16}, "N2": {"Vzz_1e21_V_per_m2": -8.06, "asymmetry": 0.01, "Vzz_axis": "at 50° to its shortest bond (to C)", "isotope": "14N", "quadrupole_coupling_size_MHz": 3.99, "highest_NQR_line_MHz": 3.0}, "N3": {"Vzz_1e21_V_per_m2": -7.57, "asymmetry": 0.42, "Vzz_axis": "at 90° to its shortest bond (to N)", "isotope": "14N", "quadrupole_coupling_size_MHz": 3.74, "highest_NQR_line_MHz": 3.2}, "N4": {"Vzz_1e21_V_per_m2": 1.27, "asymmetry": 0.9, "Vzz_axis": "at 29° to its shortest bond (to O)", "isotope": "14N", "quadrupole_coupling_size_MHz": 0.629, "highest_NQR_line_MHz": 0.613}, "N5": {"Vzz_1e21_V_per_m2": 1.94, "asymmetry": 0.34, "Vzz_axis": "at 37° to its shortest bond (to O)", "isotope": "14N", "quadrupole_coupling_size_MHz": 0.958, "highest_NQR_line_MHz": 0.8}, "H1": {"Vzz_1e21_V_per_m2": 2.81, "asymmetry": 0.07, "isotope": "2H", "quadrupole_coupling_size_MHz": 0.194, "highest_NQR_line_MHz": 0.149}, "H2": {"Vzz_1e21_V_per_m2": 2.33, "asymmetry": 0.13, "isotope": "2H", "quadrupole_coupling_size_MHz": 0.161, "highest_NQR_line_MHz": 0.126}}}, "structure": {"cell": {"a": 7.883, "b": 5.096, "c": 12.103, "beta": 119.73}, "sites": [["Rb", "2a", -0.0052, 0.2073, 0.001], ["C", "2a", 0.0474, 0.2539, 0.7171], ["C", "2a", 0.2156, 0.4119, 0.8086], ["C", "2a", 0.4372, 0.3053, 0.384], ["C", "2a", 0.5558, 0.4116, 0.6111], ["O", "2a", 0.0074, 0.0602, 0.7727], ["O", "2a", 0.3358, 0.1239, 0.6045], ["O", "2a", 0.6038, 0.1724, 0.7852], ["O", "2a", 0.7126, 0.2214, 0.1098], ["O", "2a", 0.8026, 0.4062, 0.2933], ["O", "2a", 0.9561, 0.3005, 0.6032], ["N", "2a", 0.2943, 0.375, 0.9324], ["N", "2a", 0.2977, 0.3926, 0.2742], ["N", "2a", 0.4374, 0.4428, 0.4804], ["N", "2a", 0.497, 0.2272, 0.6716], ["N", "2a", 0.6958, 0.4028, 0.1764], ["H", "2a", 0.5379, 0.1476, 0.3992], ["H", "2a", 0.8891, 0.0419, 0.2088]], "relaxed_in": "r²SCAN+rVV10", "starting_structure": "a measured one from the Crystallography Open Database"}, "ground_state": {"method": "r²SCAN+rVV10", "program": "dft", "energy_above_hull_meV_per_atom": 517, "magnetic_order": "none"}, "notes_on_the_results": {"notes": ["By Löwdin's projections, N1's p orbital along the axis of Vzz holds 1.54 electrons, and the two across it 1.10 each on average; N2's p orbital along the axis of Vzz holds 1.58 electrons, and the two across it 1.16 each on average; N3's p orbital along the axis of Vzz holds 1.48 electrons, and the two across it 1.14 each on average. These counts move charge from anions to cations, so they compare only between sites with like neighbours, and to about 0.03 electron. In our tests such counts followed large changes of a gradient, but not always those of about 10%.", "Where the asymmetry is near 1, Vzz's sign and axis say little."]}, "run_times": {"this_property": ["r²SCAN+rVV10 single point with electric field gradients (36 atoms, 96 k-points): 23 s on 16 vCPUs (AMD EPYC).", "r²SCAN+rVV10 single point (36 atoms, 96 k-points): 29 s on 16 vCPUs (AMD EPYC).", "Together these used 14 vCPU-minutes."]}}